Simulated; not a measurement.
{"formula": "Tl2ThU3O12", "space_group": "R-3m", "property": "band gap", "method": {"name": "HSE06, without phonons or spin–orbit coupling, but for the values that name the coupling", "program": "dft", "known_error": "In our three tests on gaps that end in an empty f level, HSE06 without spin–orbit coupling lay 0 to 1.1 eV above the measured optical gap."}, "notes": ["The change that spin–orbit coupling makes to the gap is from HSE06 made self-consistent with it.", "Coordinates of k are in the reciprocal axes of the conventional cell."], "structure": {"cell": {"a": 8.077, "c": 19.759}, "sites": [["Tl", "6c", 0, 0, 0.3132], ["Th", "3a", 0, 0, 0], ["U", "9d", 0.5, 0, 0.5], ["O", "18h", 0.1182, 0.8818, 0.187], ["O", "18h", 0.1353, 0.8647, 0.9327]], "relaxed_in": "r²SCAN", "starting_structure": "a calculated one from the Alexandria database"}, "values": {"band_gap_eV": 3.74, "gap_type": "indirect", "valence_top_at": "zone-boundary point k = (0.5, 0, 0.5)", "conduction_bottom_at": "zone-boundary point k = (0, 0, 1.5)", "least_direct_gap_eV": 3.84, "least_direct_gap_at": "zone-boundary point k = (0.5, 0, 0.5)", "band_gap_with_spin_orbit_eV": 3.23, "least_direct_gap_with_spin_orbit_eV": 3.34}, "ground_state": {"method": "r²SCAN", "program": "dft", "energy_above_hull_meV_per_atom": 77, "band_gap_eV": 2.18, "band_gap_with_spin_orbit_eV": 1.75, "magnetic_order": "none"}, "run_times": {"this_property": ["HSE06 single point with band energies (18 atoms, 3×3×3 k-mesh, bands at 3 k-points): 88 s on 16 vCPUs (Intel Xeon).", "HSE06 single point (18 atoms, 2×2×2 k-mesh): 42 s on 16 vCPUs (Intel Xeon).", "HSE06+SOC single point (18 atoms, 2×2×2 k-mesh): 5.1 min on 16 vCPUs (Intel Xeon).", "Together these used 1.9 vCPU-hours."]}}